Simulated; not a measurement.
{"formula": "SrAg2SnS4", "space_group": "I222", "property": "Seebeck coefficient against doping and temperature", "of": {"carriers": "electrons"}, "method": {"name": "Boltzmann equation at a constant relaxation time, on HSE06's bands with spin–orbit coupling, as our own script fitted them to its levels and r²SCAN's", "program": "The DFT code and BoltzTraP2 26.3.1", "known_error": "In our tests on 16 doped crystals with gaps under 1 eV in r²SCAN, it missed 66 measured coefficients by 20 μV/K in the median, and nine in ten by under 70."}, "notes": ["BoltzTraP2 interpolated the bands from 140 k-points that symmetry leaves distinct, and misses further points near the edges by about 1 meV.", "Each mass is that of one parabolic band with as many electrons and the same conductivity or Seebeck coefficient.", "The values without an axis are for grains of all orientations side by side.", "While one sign of carrier conducts, the coefficient depends on how the relaxation time changes with energy, and not on its length. The second set of values has scattering in proportion to the density of states, which in doped crystals missed measurements by more, nearly always falling short, and sometimes had the wrong sign.", "The highest power factor is sought among the dopings of 10¹⁷ to 10²¹ per cm³ that give the coefficient the carriers' own sign, and leave the Fermi level within 0.5 eV of the gap.", "Doping only moves the Fermi level in the static crystal's bands, which is crude at 10²¹ per cm³. Phonon drag and polarons are left out, and whether the crystal can be so doped or so heated isn't calculated.", "The remaining notes are on the crystal's structure and ground state.", "r²SCAN puts Cu's and Ag's filled d levels too high, so such a compound's gap is typically 0.6 to 1.1 eV too narrow, and can close."], "caution": "Some of these results are doubtful; see the notes after them.", "structure": {"cell": {"a": 6.9, "b": 7.125, "c": 7.824}, "sites": [["Ag", "4i", 0, 0, 0.3083], ["Sr", "2b", 0.5, 0, 0], ["Sn", "2d", 0, 0.5, 0], ["S", "8k", 0.202, 0.306, 0.8227]], "relaxed_in": "r²SCAN", "starting_structure": "a calculated one, made by putting other elements into a structure from the Materials Project or the Crystallography Open Database and relaxing it with the learned potential PET-OMat"}, "values": {"net_doping_per_cm3": [1e+18, 1e+19, 1e+20, 1e+21], "seebeck_coefficient_microvolt_per_K": {"300 K": [-340, -158, -44, null], "600 K": [-432, -240, -85, null], "900 K": [-486, -292, -121, null]}, "seebeck_coefficient_with_scattering_by_density_of_states_microvolt_per_K": {"300 K": [-289, -116, -21, null], "600 K": [-378, -188, -43, null], "900 K": [-428, -234, -66, null]}, "seebeck_coefficient_by_axis_microvolt_per_K": {"a": {"300 K": [-341, -159, -46, null], "600 K": [-434, -242, -87, null], "900 K": [-489, -294, -122, null]}, "b": {"300 K": [-339, -156, -41, null], "600 K": [-428, -235, -78, null], "900 K": [-478, -285, -112, null]}, "c": {"300 K": [-341, -158, -45, null], "600 K": [-433, -241, -88, null], "900 K": [-489, -295, -127, null]}}, "conductivity_over_relaxation_time_1e18_per_ohm_m_s": {"300 K": [0.094, 0.91, 7.9, null], "600 K": [0.088, 0.86, 7.6, null], "900 K": [0.081, 0.8, 7.0, null]}, "conductivity_over_relaxation_time_by_axis_1e18_per_ohm_m_s": {"a": {"300 K": [0.13, 1.3, 12, null], "600 K": [0.13, 1.2, 11, null], "900 K": [0.12, 1.2, 10, null]}, "b": {"300 K": [0.084, 0.81, 6.6, null], "600 K": [0.077, 0.75, 6.2, null], "900 K": [0.069, 0.68, 5.7, null]}, "c": {"300 K": [0.064, 0.63, 5.5, null], "600 K": [0.06, 0.59, 5.3, null], "900 K": [0.056, 0.56, 5.0, null]}}, "undoped_seebeck_coefficient_microvolt_per_K": {"600 K": -168, "900 K": -103}, "undoped_seebeck_coefficient_with_scattering_by_density_of_states_microvolt_per_K": {"600 K": -459, "900 K": -305}, "undoped_seebeck_coefficient_by_axis_microvolt_per_K": {"a": {"600 K": -258, "900 K": -175}, "b": {"600 K": 69, "900 K": 84}, "c": {"600 K": -396, "900 K": -273}}, "undoped_conductivity_over_relaxation_time_1e18_per_ohm_m_s": {"600 K": 5.7e-05, "900 K": 0.0037}, "undoped_conductivity_over_relaxation_time_by_axis_1e18_per_ohm_m_s": {"a": {"600 K": 7.7e-05, "900 K": 0.005}, "b": {"600 K": 6.1e-05, "900 K": 0.0039}, "c": {"600 K": 3.3e-05, "900 K": 0.0022}}, "undoped_carriers_of_each_sign_per_cm3": {"600 K": 380000000000000.0, "900 K": 2.6e+16}, "fermi_level_above_the_conduction_band_bottom_eV": {"300 K": [-0.04, 0.04, 0.23, null], "600 K": [-0.13, 0.0, 0.22, null], "900 K": [-0.25, -0.06, 0.19, null]}, "conductivity_mass_in_electron_masses": {"300 K": [0.3, 0.31, 0.36, null], "600 K": [0.32, 0.33, 0.37, null], "900 K": [0.35, 0.35, 0.4, null]}, "seebeck_mass_in_electron_masses": {"300 K": [0.3, 0.31, 0.32, null], "600 K": [0.31, 0.31, 0.32, null], "900 K": [0.32, 0.32, 0.33, null]}, "highest_power_factor_over_relaxation_time_1e10_W_per_m_K2_s": {"300 K": 2.3, "600 K": 6.3, "900 K": 11}, "doping_at_that_power_factor_per_cm3": {"300 K": 1e+19, "600 K": 4e+19, "900 K": 7e+19}, "seebeck_coefficient_at_that_power_factor_microvolt_per_K": {"300 K": -135, "600 K": -141, "900 K": -148}, "gap_of_these_bands_eV": 1.11}, "ground_state": {"method": "r²SCAN", "program": "dft", "energy_above_hull_meV_per_atom": 0, "magnetic_order": "none"}, "notes_on_the_results": {"notes": ["The bands are r²SCAN's, corrected by a fit to HSE06's own levels at 44 k-points. Near the edges the fit misses a point that is left out of it by about 1 meV, on average.", "The bands have a gap of 1.11 eV, against a gap of 0.57 eV in r²SCAN with spin–orbit coupling.", "Within 0.3 eV of their bottom, the conduction bands have minima at Γ (one valley).", "The undoped values hang on the gap, and the coefficient above all on the assumption that electrons and holes have the same relaxation time. At 600 and 900 K they hold only for a perfect crystal, since a real one's defects can outnumber so few carriers. At 600 K the coefficient can be tens of μV/K off, since the sums count no state over 18 kT from the Fermi level. At 300 K the gap is too wide for the sums to give them.", "A null Seebeck coefficient at one doping is where the Fermi level would lie over 0.5 eV beyond the gap, which wasn't calculated."]}, "run_times": {"this_property": ["r²SCAN+SOC single point with band energies, 4 runs (8 atoms, 108 k-points): from 11 s (bands at 8 k-points) to 26 s (bands at 82 k-points) on 16 vCPUs (AMD EPYC), summing to 74 s.", "Gaussian-process model of a hybrid's correction to the bands, 3 runs: 1 to 2 s each on 4 vCPUs (AMD EPYC), summing to 5 s.", "HSE06+SOC single point with band energies, 2 runs (8 atoms, 3×3×3 k-mesh, light settings): 91 s (bands at 16 k-points) and 1.9 min (bands at 20 k-points) on 16 vCPUs (AMD EPYC).", "BoltzTraP2, band interpolation and Boltzmann transport (8 atoms, 4 bands, 140 irreducible k-points): 4 s on 4 vCPUs (AMD EPYC).", "BoltzTraP2, band interpolation and search for valleys (8 atoms, 4 bands, 140 irreducible k-points): 2 s on 4 vCPUs (AMD EPYC).", "Together these used 76 vCPU-minutes."]}}